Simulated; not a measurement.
{"molecule": "PhCN", "what": "The cross section and rate for the ionisation of benzonitrile by electrons, with its polarisability, in the gas", "formula": "C7H5N", "smiles": "N#Cc1ccccc1", "about": "Each species is calculated as one molecule in vacuum, in its lowest form found. Molecules are chosen to fill series, and some have never been made.", "series": ["The ions of the nitriles XCN, in the gas", "The ions of the benzenes PhX, in the gas"], "method": {"structure": "The lowest form found of the neutral, a singlet, from starts that the learned potential OrbMol-v2 proposed. It was relaxed in ωB97X-D3(BJ), in PySCF.", "cross_section": "The binary-encounter-Bethe (BEB) model of Kim and Rudd (Phys. Rev. A 50, 3954), a formula with no fitted constant, on the binding and kinetic energies of Hartree–Fock orbitals from PySCF 2.15.1. Those are in def2-TZVP. The level with the largest share (100%) of the orbital that ωB97X-D3(BJ)'s ion lacks is moved to ωB97M-V's vertical ionisation energy, as is any that lies above that, and the others keep Hartree–Fock's energies, which are often too deep. The rates depend strongly on those levels, so they're rougher than the peak. It's the total over all the ions that a collision gives, but leaves out excitation followed by autoionisation. Orbitals of like energies are listed together.", "on_G₀W₀'s_levels": "The same sum, on ωB97X-D3(BJ)'s orbitals in that basis, with their binding energies from PySCF's G₀W₀ (density-fitted, by analytic continuation), and with no level moved. Each estimates a band of the photoelectron spectrum, without spin–orbit coupling, though beyond about 20 eV a real band often breaks up into satellites. Levels that DFT puts deeper than 40 eV only keep DFT's energies, and are marked so. A level's make-up is Löwdin's, in the free atoms' orbitals.", "dipole_and_polarisability": "ωB97M-V without its VV10 term, in PySCF, with all electrons in x2c-TZVPPall and diffuse functions. The polarisability is the electronic part alone, from the dipole in small static fields."}, "checks_against_measurements": ["On 13 measured peak cross sections of main-group molecules (etchants, CO2 and halides of Si, Ga, Ge and Sn), BEB on Hartree–Fock's levels is off by a mean of 1.54 Å² (20.6%), and it misses the limits that were set beforehand (20% in values, 50% in their differences, and 85% of those with the right sign). Its mean signed error is -9.8%, and its largest is 3.71 Å². Its differences between related molecules are 38% off, and 10 of the 11 that are clearly not zero have the right sign. On those 13, BEB on G₀W₀'s levels is off by 22.7%, and misses the limits too. On 7 more (alcohols, oxides of nitrogen and C2H2), which are too few to judge, the two are off by 12.5% and 20.6%, or 16.1% and 19.5% with a rough value for SiMe4.", "The rates, and the cross sections away from the peak, aren't checked.", "On 240 measured photoelectron bands up to 20 eV, of 50 small closed-shell molecules with no metal (matched in order), G₀W₀ is off by a mean of 0.24 eV (1.6%) and at most 1.0 eV, which passes the limit of 3% that was set beforehand. On 58 measured first bands of closed shells, many with heavy atoms, G₀W₀ is off by a mean of 0.15 eV (1.3%) and at most 0.5 eV, which passes the limit of 3% that was set beforehand. Radicals' aren't checked.", "On 16 measured polarisabilities (of hydrides, halides, three metallocenes and OsO4), ωB97M-V is off by a mean of 0.31 Å³ (3.6%), which passes the limit of 6% that was set beforehand, as do its trends. Its mean signed error is -2.2%, and its largest is 0.93 Å³. Its differences between related molecules are 11% off, and 23 of the 23 that are clearly not zero have the right sign."], "vertical_ionisation_energy_eV": {"ωB97M-V": 9.74, "PBE0-D3(BJ)": 9.65, "r²SCAN-D4": 9.57, "B2GP-PLYP-D3(BJ)": 9.83, "CCSD(T)": 9.91}, "Hartree–Fock_orbitals_[binding_eV,kinetic_eV,electrons]": [[9.8, 31.4, 2, "moved to the ionisation energy"], [10.0, 28.1, 2], [12.8, 38.6, 2], [13.1, 32.7, 2], [14.4, 37.0, 2], [14.5, 42.0, 2], [15.1, 25.8, 2], [15.4, 50.8, 2], [16.8, 32.2, 2], [17.3, 35.0, 2], [18.0, 39.1, 2], [18.9, 35.3, 2], [20.7, 33.1, 2], [23.3, 38.8, 2], [24.1, 41.9, 2], [28.6, 42.9, 4], [32.1, 42.2, 2], [33.4, 57.7, 2], [306.7, 435.8, 14], [423.7, 602.1, 2]], "BEB_cross_section_Å²": {"10 eV": 0.0402, "12 eV": 0.626, "15 eV": 1.76, "20 eV": 4.57, "30 eV": 9.13, "50 eV": 13.3, "70 eV": 14.4, "100 eV": 14.2, "200 eV": 11.4, "500 eV": 6.79, "1000 eV": 4.14}, "its_peak": {"eV": 78, "Å²": 14.4}, "BEB_rate_coefficient_for_Maxwellian_electrons_m³_per_s": {"kT = 2 eV": {"value": 3.2e-16, "with_the_methods'_highest_and_lowest_ionisation_energies": [3.1e-16, 3.4e-16]}, "kT = 3 eV": {"value": 2.6e-15, "with_the_methods'_highest_and_lowest_ionisation_energies": [2.5e-15, 2.7e-15]}, "kT = 5 eV": {"value": 1.7e-14, "with_the_methods'_highest_and_lowest_ionisation_energies": [1.7e-14, 1.7e-14]}, "kT = 10 eV": {"value": 9.2e-14, "with_the_methods'_highest_and_lowest_ionisation_energies": [9.1e-14, 9.3e-14]}}, "on_G₀W₀'s_levels": {"G₀W₀_levels_[binding_eV,kinetic_eV,electrons,make-up]": [[9.9, 34.2, 2, "82% C 2p"], [10.0, 30.2, 2, "98% C 2p"], [12.3, 40.8, 2, "49% C 2p, 45% N 2p"], [12.6, 34.2, 2, "65% C 2p, 32% N 2p"], [13.0, 49.6, 2, "42% N 2p, 31% C 2p"], [13.3, 37.7, 2, "65% C 2p, 26% H 1s"], [13.6, 45.1, 2, "45% C 2p, 23% N 2p"], [13.9, 26.7, 2, "88% C 2p"], [15.3, 33.1, 2, "72% C 2p, 25% H 1s"], [15.7, 35.6, 2, "63% C 2p, 26% H 1s"], [16.1, 39.2, 2, "93% C 2p"], [17.1, 37.4, 2, "47% C 2p, 29% H 1s"], [18.7, 32.2, 2, "66% C 2p"], [20.5, 39.4, 2, "53% C 2p, 30% C 2s"], [21.1, 42.9, 2, "55% C 2p, 32% C 2s"], [24.5, 43.9, 4, "56% C 2s, 32% C 2p"], [27.3, 45.8, 2, "54% C 2s, 25% C 2p"], [28.3, 55.7, 2, "47% C 2s, 32% N 2s"], [280.6, 435.4, 14, "99% C 1s", "DFT's"], [392.2, 601.4, 2, "99% N 1s", "DFT's"]], "BEB_cross_section_Å²": {"10 eV": 0.0184, "12 eV": 0.561, "15 eV": 2.05, "20 eV": 5.42, "30 eV": 10.6, "50 eV": 15.1, "70 eV": 16.2, "100 eV": 15.8, "200 eV": 12.7, "500 eV": 7.48, "1000 eV": 4.55}, "its_peak": {"eV": 76, "Å²": 16.2}, "BEB_rate_coefficient_for_Maxwellian_electrons_m³_per_s": {"kT = 2 eV": 3.4e-16, "kT = 3 eV": 2.9e-15, "kT = 5 eV": 2e-14, "kT = 10 eV": 1.1e-13}, "agreement": "Its first level, at 9.85 eV, is 1% above ωB97M-V's vertical ionisation energy. Its peak is 12% above that on Hartree–Fock's levels, and its rate at kT = 3 eV is 12% above theirs."}, "in_ωB97M-V": {"dipole_moment_D": 4.67, "mean_polarisability_Å³": 12.9}, "atoms_in_ωB97X-D3(BJ)_Å": "N 0.000 0.000 0.000; C -1.106 -0.188 -0.262; C -2.495 -0.424 -0.591; C -3.267 -1.277 0.211; C -4.604 -1.501 -0.111; C -5.170 -0.877 -1.225; C -4.400 -0.027 -2.023; C -3.062 0.204 -1.710; H -2.813 -1.759 1.080; H -5.208 -2.166 0.512; H -6.220 -1.055 -1.474; H -4.845 0.460 -2.895; H -2.450 0.867 -2.326", "run_times": ["ωB97X-D3(BJ) relaxations of a neutral species, with its vibrations, and its single points in four functionals and with spin–orbit coupling, and its ions at that structure, its Hartree–Fock orbitals and its dipole in small fields, in PySCF (13 atoms): 451 s on 8 vCPUs (AMD EPYC).", "ωB97X-D3(BJ) single points of a neutral and its cation, with the neutral's Hartree–Fock orbitals and G0W0 levels, in PySCF (13 atoms): 71 s on 4 vCPUs (AMD EPYC)."]}